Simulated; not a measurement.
{"formula": "Ge3As2P", "space_group": "C2/m", "property": "refractive index and optical absorption", "method": {"name": "r²SCAN+rVV10 by independent particles, moved to HSE06's gap, without excitons, local fields, phonons or spin–orbit coupling", "program": "dft", "known_error": "In our tests on 54 crystals with direct gaps over 1.2 eV, it missed the refractive index measured below the gap by 3% on average, while Abbe numbers were about a quarter too high, and absorption near the edge was often only half the measured."}, "notes": ["Local fields would lower the index and the absorption most for light polarised perpendicular to its layers. In our tests on four layered semiconductors, that index less the one within the layers was 0.2 to 0.6 too high, so a large birefringence may be half the real one, and a small one many times too small or of the wrong sign.", "Coordinates of k are in the reciprocal axes of the conventional cell."], "caution": "Some of these results are doubtful; see the notes after them.", "structure": {"cell": {"a": 15.849, "b": 3.729, "c": 9.532, "beta": 103.24}, "sites": [["Ge", "4i", 0.0681, 0, 0.0917], ["Ge", "4i", 0.2554, 0, 0.7089], ["Ge", "4i", 0.3701, 0, 0.5746], ["As", "4i", 0.0331, 0, 0.3329], ["As", "4i", 0.3419, 0, 0.9564], ["P", "4i", 0.339, 0, 0.3229]], "relaxed_in": "r²SCAN+rVV10", "starting_structure": "a calculated one from the Open Quantum Materials Database"}, "values": {"refractive_index_at_long_wavelengths": 3.51, "electronic_permittivity": 12.3, "refractive_index_at_589_nm": 4.07, "refractive_index_at_589_nm_by_polarisation": {"perpendicular to the bc plane": 3.8, "along b": 4.12, "along c": 4.28}, "birefringence_at_long_wavelengths": 0.017, "birefringence_at_589_nm": 0.474, "abbe_number": null, "onset_of_direct_absorption_at_1_per_μm_eV": 1.39, "onset_above_band_gap_eV": 0.4, "onset_of_direct_absorption_at_10_per_μm_eV": 2.31, "direct_absorption_at_589_nm_per_μm": 7.5, "efficiency_of_an_ideal_solar_cell_0.5_μm_thick_by_direct_absorption_percent": 23.5}, "ground_state": {"method": "r²SCAN+rVV10", "program": "dft", "energy_above_hull_meV_per_atom": 1, "magnetic_order": "none"}, "notes_on_the_results": {"notes": ["Every transition is moved up by 0.35 eV, which makes the least direct gap 1.11 eV, as in HSE06. The band gap in HSE06 is 0.99 eV, and without phonons nothing is absorbed between the two.", "The transition across r²SCAN+rVV10's least direct gap, at a point near k = (0.94, 0, −0.39), is weak: its Kane energy 2|p|²/m is 0.58 eV, as a mean over polarisations. The first transition at that point whose mean Kane energy is 1 eV or more lies 0.60 eV higher.", "Some polarisation reaches 1 per μm at 1.13 eV, and at 1.60 eV all of them do, a spread of 0.48 eV. The first polarisation lies at 18° from a and the last along b, 90° apart.", "Up to 8 eV, the mean ε₂, smoothed by 0.1 eV, has a peak of 23 at 4.4 eV.", "Light of 589 nm lies above the direct gap, so the index there is the real part of a complex one, which we haven't tested and which can change fast with the wavelength. The mean index rises by 0.3419 from 656 to 486 nm, for an Abbe number of 9.0, which doesn't count, since the crystal absorbs at or near those wavelengths.", "Sunlight (AM1.5G) offers 48.9 mA/cm² above the band gap of 0.99 eV, of which a film 500 nm thick on a mirror, with no reflection at its front, absorbs 37.0 by direct transitions. With only the radiative loss of a perfect absorber with that gap, a film's efficiency would be 23.5%.", "The onsets share the error of HSE06's gap. In our tests on 27 semiconductors to which it gave under 1 eV, HSE06 missed the measured gap by 0.2 eV on average.", "The remaining notes are on the crystal's structure and ground state.", "At its size, the gap in r²SCAN+rVV10 is typically 20 to 40% too narrow, by our tests, and can be under half the real one."]}, "run_times": {"this_property": ["HSE06 single point with band energies (12 atoms, 60 k-points, bands at 5 k-points): 31 s on 16 vCPUs (AMD EPYC).", "r²SCAN+rVV10 single point with independent-particle optics (12 atoms, 120 k-points, 60-point k-mesh for the optics, 129 bands, k·p interpolation between the k-points): 21 s on 16 vCPUs (AMD EPYC).", "r²SCAN+rVV10 single point with independent-particle optics (12 atoms, 120 k-points, 1 k-point for the optics, 18 empty bands): 14 s on 16 vCPUs (AMD EPYC).", "Together these used 18 vCPU-minutes."]}}